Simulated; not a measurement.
{"material": "YPdSi", "space_group": "Pmmn (59)", "method": "Plane-wave PAW DFT in our DFT code, on a perfect, fully ordered crystal, which may really be disordered, or stable only at another pressure or temperature. The main method, r²SCAN, relaxed it at 0 K within its space group, and searched its primitive cell for a lower electronic or magnetic state. Its Fermi surface is in r²SCAN, PBEsol, LAK (the meta-GGA of Lebeda, Aschebrock and Kümmel), HSE06 and r²SCAN with spin–orbit coupling, all from that structure and any moments, with no further search. Spin–orbit coupling is left out unless it's named. The interpolated bands were cut into sheets at a row of energies, for a thermal mean at 295 K, and Chambers's formula was summed over the electrons' semiclassical orbits on them, without magnetic breakdown. Except in any section on phonons, the scattering isn't calculated. Every state is assumed to have either the same mean free path λ or the same relaxation time, whose size then cancels from the weak-field Hall coefficient. In PBEsol and r²SCAN with spin–orbit coupling the sheets are the program's coarser ones, since the run with the usual ones failed. The Hall tensors for assumed scattering in PBEsol and r²SCAN with spin–orbit coupling, at 295 K, and any bands' parts of them, come instead from further runs, in which our own code summed the weak-field limit of Chambers's formula over the sheets' triangles, with no orbits. Those sheets were cut at the usual accuracy, though in PBEsol and r²SCAN with spin–orbit coupling without the program's optional refinement.", "definitions": "The Hall tensor R is that of E = (R B) × J, and is negative for electrons. Its mean is a third of its trace. The Hall density is 1/|eR|, from that mean, and counts the carriers only for a single round pocket. ρλ is the resistivity times an equal path, and its mean is that of the mean conductivity. The Hall mobility is the size of the mean R over the mean resistivity, so in an anisotropic metal it mixes directions. It's left out where the anisotropy is extreme, or puts it above the mobility for every choice of axes. The ballistic conductance is per area of the named plane. x lies along a, y in the plane of a and b, and z at right angles to both.", "tests": "Our tests, as shares of a Hall tensor's largest component (or of 0.5e-10 m³/C, if that is more), for assumed scattering: in the main method, finer meshes and sheets moved about 4,000 metals' tensors at 0 K by a median 0.3%, about one in 100 by over 10%, and the worst by 56%. Our own sum over the triangles stands in for the orbits where the usual sheets failed, where ρλ differs over tenfold between directions, or where the tensors at 0 and 295 K lie very far apart. In PBEsol, VASP with BoltzTraP2 repeated 131 cells of up to 8 atoms within a median 2.5% for equal paths and 5% for equal times, though a tenth were over about 20% off, and the worst 73%. The finer settings moved the mean transverse magnetoresistance at 100 T nm by a median 0.3% of itself and up to 20%, where it's over 0.001%. HSE06's k-mesh is twice as coarse as the others', and neither it nor the phonons' meshes were tested.", "lab_check": "Our Hall coefficients missed their lab check, which was fixed beforehand for equal paths. In 15 nonmagnetic compounds at room temperature, two of them silicides and none an aluminide, the main method's differed from the measured ones by a median 59%, with one sign wrong, and 5 of 14 elements' signs were wrong too. For equal times the compounds' differed by 57%, with no sign wrong. With the phonons' own scattering they differed by 39%, with no sign wrong, in the 14 that gave a value. Most of the measurements are of films or were read off figures, and three doubtful ones were left out. Other studies of three of our worst misses, which we looked for only afterwards, differ from those used by up to tenfold and lie nearer to ours, so these figures may overstate our errors up to twofold.", "doubts": ["Some of these results are doubtful; see the notes after them."], "with_the_phonons'_scattering": "Its phonons weren't calculated, so its stability is unchecked too.", "Hall_coefficient_at_295_K_for_assumed_scattering_1e-10_m3_C": {"r²SCAN": {"equal_mean_free_paths": {"field along a": -0.864, "field along b": 9.2, "field along c": 3.85, "mean": 4.06}, "equal_relaxation_times": {"field along a": 4.26, "field along b": 14.0, "field along c": 3.48, "mean": 7.26}}, "PBEsol": {"equal_mean_free_paths": {"field along a": -1.65, "field along b": 9.86, "field along c": 3.95, "mean": 4.05}, "equal_relaxation_times": {"field along a": 3.5, "field along b": 14.3, "field along c": 3.69, "mean": 7.16}}, "LAK": {"equal_mean_free_paths": {"field along a": -0.212, "field along b": 8.71, "field along c": 3.97, "mean": 4.15}, "equal_relaxation_times": {"field along a": 3.67, "field along b": 13.4, "field along c": 3.19, "mean": 6.75}}, "HSE06": {"equal_mean_free_paths": {"field along a": -0.135, "field along b": 8.83, "field along c": 4.0, "mean": 4.23}, "equal_relaxation_times": {"field along a": 4.42, "field along b": 13.8, "field along c": 3.54, "mean": 7.27}}, "r²SCAN with spin–orbit coupling": {"equal_mean_free_paths": {"field along a": -0.962, "field along b": 9.13, "field along c": 3.8, "mean": 3.99}, "equal_relaxation_times": {"field along a": 4.2, "field along b": 13.8, "field along c": 3.55, "mean": 7.2}}}, "its_mean_for_equal_paths": {"sign": "All 5 methods with a value have it positive, though they share that assumption.", "range_across_methods_1e-10_m3_C": 0.24, "as_percent_of_their_mean_size": 5.9}, "from_that_mean": {"r²SCAN": {"sign": "as of holes", "Hall_density_1e22_per_cm3": 1.54, "Hall_density_per_atom": 0.288, "Hall_mobility_for_each_nm_of_path_cm2_V_s": 1.58}, "PBEsol": {"sign": "as of holes", "Hall_density_1e22_per_cm3": 1.54, "Hall_density_per_atom": 0.289, "Hall_mobility_for_each_nm_of_path_cm2_V_s": 1.61}, "LAK": {"sign": "as of holes", "Hall_density_1e22_per_cm3": 1.5, "Hall_density_per_atom": 0.282, "Hall_mobility_for_each_nm_of_path_cm2_V_s": 1.61}, "HSE06": {"sign": "as of holes", "Hall_density_1e22_per_cm3": 1.47, "Hall_density_per_atom": 0.276, "Hall_mobility_for_each_nm_of_path_cm2_V_s": 1.64}, "r²SCAN with spin–orbit coupling": {"sign": "as of holes", "Hall_density_1e22_per_cm3": 1.57, "Hall_density_per_atom": 0.293, "Hall_mobility_for_each_nm_of_path_cm2_V_s": 1.53}}, "by_band_in_r²SCAN_for_equal_paths": {"about": "The bands near the Fermi level, upwards in energy, but for those with next to no part. Two that a screw axis sticks together on a face of the zone count as one.", "bands": [{"percent_of_the_conductivity": 4.3, "part_of_the_mean_Hall_coefficient_1e-10_m3_C": 1.45}, {"percent_of_the_conductivity": 24.4, "part_of_the_mean_Hall_coefficient_1e-10_m3_C": 2.62}, {"percent_of_the_conductivity": 33.9, "part_of_the_mean_Hall_coefficient_1e-10_m3_C": 0.295}, {"percent_of_the_conductivity": 37.4, "part_of_the_mean_Hall_coefficient_1e-10_m3_C": -0.303}]}, "magnetoresistance": {"about": "The rise of the resistivity in a field, in % and to no finer than 0.001, for equal paths. It depends only on the field times the path. A mean is over fields and currents along x, y and z. These values have no lab check.", "transverse_mean": {"r²SCAN": {"100 T nm": 2.3, "1000 T nm": 46.0}, "PBEsol": {"100 T nm": 2.5, "1000 T nm": 48.0}, "LAK": {"100 T nm": 2.1, "1000 T nm": 44.0}, "HSE06": {"100 T nm": 2.4, "1000 T nm": 48.0}, "r²SCAN with spin–orbit coupling": {"100 T nm": 3.2, "1000 T nm": 70.0}}, "longitudinal_mean": {"r²SCAN": {"100 T nm": 0.83, "1000 T nm": 11.0}, "PBEsol": {"100 T nm": 0.96, "1000 T nm": 13.0}, "LAK": {"100 T nm": 0.74, "1000 T nm": 10.0}, "HSE06": {"100 T nm": 0.85, "1000 T nm": 12.0}, "r²SCAN with spin–orbit coupling": {"100 T nm": 0.71, "1000 T nm": 9.3}}, "in_r²SCAN_at_100_T_nm": {"field along x": {"current along x": 0.2, "current along y": 3.9, "current along z": 2.7}, "field along y": {"current along x": 0.23, "current along y": 0.88, "current along z": 2.0}, "field along z": {"current along x": 0.45, "current along y": 4.4, "current along z": 1.4}}}, "Fermi_surface": {"r²SCAN": {"rho_lambda_1e-16_ohm_m2": {"along a": 17.4, "along b": 27.8, "along c": 42.9, "mean": 25.7}, "mean_speed_1e5_m_s": 5.21, "ballistic_conductance_1e15_S_m2": {"(001)": 0.2, "(100)": 0.382, "(010)": 0.276, "(110)": 0.369, "(101)": 0.346, "(011)": 0.239, "(111)": 0.337}}, "PBEsol": {"rho_lambda_1e-16_ohm_m2": {"along a": 17.6, "along b": 25.6, "along c": 43.3, "mean": 25.2}, "mean_speed_1e5_m_s": 4.72, "ballistic_conductance_1e15_S_m2": {"(001)": 0.201, "(100)": 0.382, "(010)": 0.295, "(110)": 0.369, "(101)": 0.346, "(011)": 0.243, "(111)": 0.337}}, "LAK": {"rho_lambda_1e-16_ohm_m2": {"along a": 17.3, "along b": 28.6, "along c": 42.8, "mean": 25.9}, "mean_speed_1e5_m_s": 5.3, "ballistic_conductance_1e15_S_m2": {"(001)": 0.199, "(100)": 0.383, "(010)": 0.268, "(110)": 0.37, "(101)": 0.345, "(011)": 0.238, "(111)": 0.336}}, "HSE06": {"rho_lambda_1e-16_ohm_m2": {"along a": 17.4, "along b": 27.7, "along c": 43.8, "mean": 25.8}, "mean_speed_1e5_m_s": 6.05, "ballistic_conductance_1e15_S_m2": {"(001)": 0.198, "(100)": 0.382, "(010)": 0.276, "(110)": 0.37, "(101)": 0.345, "(011)": 0.238, "(111)": 0.337}}, "r²SCAN with spin–orbit coupling": {"rho_lambda_1e-16_ohm_m2": {"along a": 17.2, "along b": 29.6, "along c": 43.3, "mean": 26.1}, "mean_speed_1e5_m_s": 5.09, "ballistic_conductance_1e15_S_m2": {"(001)": 0.198, "(100)": 0.382, "(010)": 0.261, "(110)": 0.369, "(101)": 0.345, "(011)": 0.234, "(111)": 0.336}}}, "at_0_K": {"Hall_coefficient_1e-10_m3_C": {"r²SCAN": {"equal_mean_free_paths": {"field along a": -0.486, "field along b": 9.07, "field along c": 3.88, "mean": 4.16}, "equal_relaxation_times": {"field along a": 4.42, "field along b": 13.9, "field along c": 3.44, "mean": 7.26}}}, "largest_change_of_a_component_with_finer_meshes_and_sheets_in_r²SCAN": {"equal_mean_free_paths": {"1e-10_m3_C": 0.008, "percent_of_the_largest_component": 0.1}, "equal_relaxation_times": {"1e-10_m3_C": 0.021, "percent_of_the_largest_component": 0.2}}}, "copper_calculated_likewise": {"Hall_coefficient_at_295_K_1e-10_m3_C": {"with_the_phonons'_scattering": {"r²SCAN": -0.399, "PBEsol": -0.389, "RPBE": -0.477}, "equal_mean_free_paths": {"r²SCAN": -0.357, "PBEsol": -0.358, "LAK": -0.35, "HSE06": -0.375}, "equal_relaxation_times": {"r²SCAN": -0.452, "PBEsol": -0.453, "LAK": -0.444, "HSE06": -0.472}}, "transverse_magnetoresistance_at_100_T_nm_percent": {"r²SCAN": 0.027, "PBEsol": 0.027, "LAK": 0.027, "HSE06": 0.028}}, "structure_in_r²SCAN": {"conventional_cell": {"lengths_A": [4.3191, 13.9966, 7.4393], "angles_deg": [90.0, 90.0, 90.0]}, "primitive_vectors_A": [[4.3191, 0.0, 0.0], [0.0, 13.9966, 0.0], [0.0, 0.0, 7.4393]], "fractional_sites": [["Y", 0.0, 0.0, 0.1992], ["Y", 0.5, 0.5, 0.8008], ["Y", 0.0, 0.5, 0.2083], ["Y", 0.5, 0.0, 0.7917], ["Y", 0.0, 0.7519, 0.2893], ["Y", 0.0, 0.2481, 0.2893], ["Y", 0.5, 0.2519, 0.7107], ["Y", 0.5, 0.7481, 0.7107], ["Pd", 0.0, 0.8919, 0.5759], ["Pd", 0.0, 0.1081, 0.5759], ["Pd", 0.5, 0.3919, 0.4241], ["Pd", 0.5, 0.6081, 0.4241], ["Pd", 0.0, 0.3446, 0.9187], ["Pd", 0.0, 0.6554, 0.9187], ["Pd", 0.5, 0.8446, 0.0813], ["Pd", 0.5, 0.1554, 0.0813], ["Si", 0.0, 0.8537, 0.9073], ["Si", 0.0, 0.1463, 0.9073], ["Si", 0.5, 0.3537, 0.0927], ["Si", 0.5, 0.6463, 0.0927], ["Si", 0.0, 0.4076, 0.5907], ["Si", 0.0, 0.5924, 0.5907], ["Si", 0.5, 0.9076, 0.4093], ["Si", 0.5, 0.0924, 0.4093]]}, "notes_on_the_results": {"doubts": ["In HSE06 the program warned of a possible lower state, with a gap or unpaired spins, though true metals can get that warning too. None was searched for.", "For a field along at least one axis, the Hall coefficient's sign depends on the scattering.", "In r²SCAN its ρλ differs 2.5-fold between directions, so a polycrystal's Hall coefficient can lie far from this mean."]}, "run_times": ["r²SCAN relaxation of the crystal, with a search for lower electronic states, in our DFT code (24 atoms): 584 s on 32 vCPUs (Intel Xeon).", "r²SCAN Fermi sheets at 295 K, with their orbits in a magnetic field, in our DFT code (24 atoms): 748 s on 16 vCPUs (Intel Xeon).", "r²SCAN Fermi sheets at 0 K, with their orbits in a magnetic field, in our DFT code, 2 runs (24 atoms): 87 to 256 s each on 16 vCPUs (Intel Xeon).", "PBEsol Fermi sheets at 295 K, with their orbits in a magnetic field, in our DFT code, in which at least one calculation stopped for want of memory: 325 s on 16 vCPUs (AMD EPYC).", "PBEsol Fermi sheets at 295 K, with their orbits in a magnetic field, in our DFT code (24 atoms): 87 s on 16 vCPUs (AMD EPYC).", "LAK Fermi sheets at 295 K, with their orbits in a magnetic field, in our DFT code (24 atoms): 336 s on 16 vCPUs (Intel Xeon).", "HSE06 Fermi sheets at 295 K, with their orbits in a magnetic field, in our DFT code (24 atoms): 1,466 s on 16 vCPUs (AMD EPYC 9755).", "r²SCAN with spin–orbit coupling Fermi sheets at 295 K, with their orbits in a magnetic field, in our DFT code, in which at least one calculation stopped for want of memory: 3,951 s on 16 vCPUs (Intel Xeon).", "r²SCAN with spin–orbit coupling Fermi sheets at 295 K, with their orbits in a magnetic field, in our DFT code (24 atoms): 204 s on 16 vCPUs (AMD EPYC).", "PBEsol Fermi sheets at 295 K, for the sum over their triangles, in our DFT code (24 atoms): 249 s on 16 vCPUs (Intel Xeon).", "r²SCAN with spin–orbit coupling Fermi sheets at 295 K, for the sum over their triangles, in our DFT code (24 atoms): 252 s on 16 vCPUs (AMD EPYC)."]}